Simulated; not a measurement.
{"formula": "CrO3", "space_group": "Ama2", "property": "second-order optical susceptibility", "method": {"name": "r²SCAN perturbation theory to third order, for the electrons at low frequency with the ions held, on the structure from r²SCAN+rVV10", "program": "The DFT code, with our own scripts for the figures over directions", "known_error": "In our tests on 17 crystals with gaps over 1.5 eV in r²SCAN, a main entry was typically 15% from the one measured with infrared light and at worst 3 times it, in NaNO₂, and small entries were far rougher."}, "notes": ["The response has local fields but no excitons, and keeps r²SCAN's own gap, which is about 2.3 eV on its k-mesh, though a mesh can miss the band edges.", "d is half of χ⁽²⁾, in Voigt's notation with x, y and z along a, b and c. Symmetry, and Kleinman's at low frequency, gives the entries that aren't listed, and all change sign in the inverted crystal.", "A powder's d is Kurtz and Perry's root mean square over orientations, which ignores phase matching. The largest d is a size, without its sign.", "The remaining notes are on the crystal's structure and ground state.", "The gap in r²SCAN+rVV10 is typically 20 to 30% too narrow, by our tests."], "structure": {"cell": {"a": 5.684, "b": 8.253, "c": 4.683}, "sites": [["Cr", "4b", 0.25, 0.1033, 0], ["O", "4a", 0, 0, 0.1158], ["O", "4b", 0.25, 0.1192, 0.6679], ["O", "4b", 0.25, 0.2778, 0.1313]], "relaxed_in": "r²SCAN+rVV10", "starting_structure": "a calculated one from the Materials Project"}, "values": {"powder_d_pm_per_V": 6.06, "largest_d_with_pump_and_harmonic_polarised_alike_pm_per_V": 10.7, "light_polarised_for_that_d": "at θ = 55° from z and φ = 0° from x", "d_pm_per_V": {"d31": 9.29, "d32": 0.68, "d33": -0.32}, "refractive_indices_for_light_polarised": {"along a": 2.277, "along b": 1.897, "along c": 1.826}, "miller_ratio_pm_per_V": 0.216}, "measured": ["Measured on CrO3 (Ama2): refractive index 1.722 (film, at 248 nm).", "Measured on CrO3 (Ama2): refractive index 1.634 (film, at 193 nm)."], "ground_state": {"method": "r²SCAN+rVV10", "program": "dft", "energy_above_hull_meV_per_atom": 43, "magnetic_order": "none"}, "notes_on_the_results": {"notes": ["Miller's ratio is the powder's d over the cube of the mean linear susceptibility. The run bounds its own numerical error at 0.03 pm/V in an entry of d."]}, "run_times": {"this_property": ["r²SCAN DFPT Raman tensors and χ⁽²⁾ with their ground state (8 atoms, 100 k-points, further k-points of its own for the field's response): 22 s on 16 vCPUs (AMD EPYC)."]}}